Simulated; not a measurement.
{"material": "amorphous SiO₂/largely crystalline HfO₂ with an oxide layer of 75% Sn and 25% Sr", "family": "dipole layers between amorphous silica and largely crystalline hafnia", "design": {"dopant": "Sr", "codopant": "Sn", "share": 75}, "added_cations_1e14_per_cm2": {"Sn": 5.44, "Sr": 1.81}, "method": "Learned potentials made this structure. NEP89 quenched the two films, and PET-MAD relaxed them, and then, with every mass set to 25 u, melted the middle of the stack at 5000 K, held it at 3200 K for 4.5 ps, cooled it to 1400 K in 9 ps and then to 100 K, and relaxed it. r²SCAN at 500 eV (PAW, Γ point, dipole correction) then relaxed it for up to 12 steps, towards 0.12 eV/Å. Atoms tagged 0 stayed where the potentials put them, and those tagged 2 moved as one body. The undoped stacks' and crystalline oxides' values were calculated beforehand in the DFT code, with the same PAW files. A threshold shift is the vacuum step of a blank, which is the same stack with a layer of HfO₂, less this stack's.", "check_against_measurements": "This method missed its check: for six elements, differences between mean shifts were 0.32 V off, where 0.25 was allowed and predicting no change gives 0.44. That supports a large change's direction, and not its size. The other quantities are unchecked. No measured shift was compared for Sn. Measured with Sr alone, in other stacks: the most negative of five caps of unknown dose (Kirsch et al., Applied Physics Letters, 2008), whose shifts were 0.25 to 0.6 V in size (Sivasubramani et al., VLSI Symposium 2007).", "limits": "There is no silicon channel, gate metal or fixed charge, and the layer was put at the interface by hand. The potentials have no explicit long-range electrostatics. PET-MAD's energies favour large dipoles more than r²SCAN's do, so it probably exaggerates differences between layers. The slab's free faces can set its gap. The melt's height is fixed by an assumed volume for each oxide, which the added thickness mostly repeats.", "note": "This is one small glass. Its step scatters from glass to glass by 0.6 to 1.2 V, depending on the layer, so only the mean of many is a prediction. A state's shares are as the DFT code divides it among the atoms, and another division would give other shares.", "zero_of_the_shifts": "The blank only adds HfO₂ to HfO₂, which should shift nothing, yet its vacuum step lies 0.26 ± 0.05 V from that of the stack with no layer, for an unknown cause. So the zero of these shifts is unsure by about that much, and those from the blank were mostly more negative than the measured ones.", "threshold_shift_of_all_cells_V": {"mean": -0.288, "standard_error": 0.073, "cells": 123, "mean_from_the_stack_with_no_layer": -0.022}, "r2SCAN": {"vacuum_step_hafnia_less_silica_eV": -0.643, "slab_gap_eV": 1.788, "highest_filled_state_shares": {"Si": 0.0, "O": 0.95, "Hf": 0.04, "Sr": 0.0, "Sn": 0.0}, "lowest_empty_state_shares": {"Si": 0.04, "O": 0.57, "Hf": 0.01, "Sr": 0.01, "Sn": 0.37}, "threshold_shift_V": -1.141, "largest_force_left_eV_per_angstrom": 0.118, "dopants": {"Sn": {"effective_coordination_number": 4.6, "oxygen_bond_angstrom": 2.008, "share_of_its_oxygens_on_Si": 0.6, "share_of_its_oxygens_on_Hf": 0.36}, "Sr": {"effective_coordination_number": 5.47, "oxygen_bond_angstrom": 2.553, "share_of_its_oxygens_on_Si": 0.23, "share_of_its_oxygens_on_Hf": 0.62}}, "Si_O_Si_bridges": 38, "oxygens_on_one_Si": 20, "O_O_bonds": 0}, "structure_from_the_learned_potentials": {"cell_angstrom": [10.5, 10.5, 29.0], "elements": "Si Si Si O O Si O Si O O O O O Si O Si O Si O O O Si O O Si O O O O O Si Si Si O Si Si O Si O O O O Si O Si O O O O O Si Si O O O Si Si O O O Si O O Si O O O O O O O O O O Hf O Hf Hf Hf O O Hf O O O O O O Hf Hf O Hf Hf O O Hf Hf O O Hf Hf Hf O O O Hf O Hf O Hf Hf O O O O O Hf O O Hf O O O O O O O O O O Hf O O O O O Hf O O Hf O O O Hf O O O O Sr Sn O O Sn Sn Sn Sr O O O Sn O O O O O Sn", "tags": "0111111110000101010111011111001000110011111001111100000000010000100101112111222211211221122121221212212121112212111211221111212112112221212222211111111111111111111111", "positions_angstrom": [[6.223, 4.49, 6.384], [6.023, 4.856, 9.284], [8.65, 2.587, 13.532], [2.216, 0.75, 12.216], [7.005, 6.048, 10.009], [1.675, 5.423, 10.824], [0.892, 4.73, 9.562], [2.553, 3.974, 16.064], [1.36, 3.355, 19.698], [4.187, 0.811, 5.734], [7.568, 8.087, 5.835], [6.368, 3.982, 7.912], [7.666, 4.291, 5.636], [4.482, 4.035, 11.741], [9.73, 7.758, 7.317], [3.367, 0.021, 11.378], [4.166, 2.169, 7.928], [8.973, 1.96, 10.643], [9.373, 4.705, 7.571], [8.346, 2.712, 11.953], [10.041, 8.801, 12.829], [2.006, 9.11, 14.94], [4.89, 8.663, 6.189], [2.292, 8.325, 13.515], [6.6, 7.519, 10.716], [4.746, 5.709, 8.728], [4.97, 7.615, 10.468], [6.905, 9.132, 10.443], [3.679, 10.112, 8.027], [10.27, 10.38, 7.044], [7.283, 10.267, 9.312], [9.988, 9.17, 8.058], [6.169, 7.696, 6.644], [6.127, 0.39, 8.209], [4.78, 7.296, 8.899], [8.693, 5.171, 14.982], [9.416, 6.224, 5.287], [9.2, 7.764, 5.782], [2.329, 2.493, 15.41], [3.011, 4.524, 11.149], [1.204, 4.737, 16.505], [0.837, 5.633, 12.219], [2.171, 8.288, 9.462], [8.571, 9.499, 8.735], [10.389, 3.931, 8.583], [3.328, 7.776, 8.41], [9.403, 3.102, 9.597], [9.494, 1.227, 13.788], [1.828, 6.95, 10.287], [6.807, 7.429, 12.312], [9.216, 4.729, 5.94], [3.746, 9.859, 6.407], [6.428, 7.874, 8.268], [5.076, 3.48, 5.779], [2.205, 9.547, 5.867], [0.645, 10.102, 5.711], [0.906, 2.618, 6.041], [0.977, 9.071, 8.678], [0.717, 1.18, 5.239], [5.514, 3.892, 10.466], [3.995, 2.358, 6.308], [5.842, 6.102, 6.346], [2.51, 2.918, 5.916], [4.596, 0.791, 8.69], [4.251, 0.848, 10.267], [0.59, 2.769, 7.661], [10.373, 3.712, 5.365], [2.73, 9.277, 10.606], [10.183, 8.895, 5.016], [4.987, 5.15, 12.775], [4.548, 10.119, 12.521], [4.549, 2.554, 12.473], [9.807, 4.691, 22.162], [5.248, 1.403, 17.82], [8.146, 5.024, 18.443], [6.299, 6.143, 18.339], [1.058, 0.556, 22.455], [6.307, 8.464, 23.552], [2.803, 3.218, 23.554], [6.307, 9.938, 22.163], [6.605, 3.451, 18.431], [6.563, 2.387, 16.57], [6.307, 1.966, 21.969], [2.099, 8.288, 18.136], [6.739, 8.877, 18.102], [4.555, 1.921, 23.927], [1.057, 1.926, 23.927], [4.51, 0.789, 20.372], [6.015, 1.947, 19.806], [9.807, 3.22, 23.554], [2.808, 9.941, 22.169], [9.876, 7.472, 19.914], [6.304, 3.217, 23.554], [8.501, 4.569, 16.498], [1.057, 7.174, 23.928], [9.81, 8.469, 23.556], [3.465, 1.337, 16.544], [2.807, 1.968, 21.969], [8.185, 8.71, 20.181], [4.557, 0.554, 22.454], [4.555, 5.803, 22.448], [8.228, 10.128, 18.606], [6.31, 7.215, 21.965], [1.001, 8.724, 20.351], [8.053, 1.922, 23.925], [1.168, 6.535, 17.26], [4.471, 5.918, 20.294], [1.022, 9.959, 18.832], [8.058, 7.172, 23.921], [1.056, 5.808, 22.451], [6.425, 7.642, 19.8], [1.053, 4.368, 23.981], [5.077, 1.53, 15.335], [1.073, 6.196, 20.278], [7.194, 2.395, 14.3], [4.555, 4.363, 23.975], [2.846, 2.092, 19.844], [3.128, 6.077, 18.062], [9.813, 1.971, 21.971], [2.808, 8.467, 23.554], [0.858, 10.233, 14.708], [4.466, 3.347, 19.897], [5.044, 7.44, 14.855], [7.746, 0.894, 20.14], [8.055, 4.364, 23.977], [8.108, 6.168, 20.237], [9.809, 9.941, 22.167], [7.814, 0.832, 16.896], [9.989, 0.893, 18.567], [6.306, 4.688, 22.162], [2.85, 7.283, 19.884], [1.181, 0.834, 20.418], [4.558, 7.17, 23.921], [2.806, 7.218, 21.967], [9.818, 7.22, 21.968], [8.831, 3.64, 19.601], [8.056, 5.803, 22.45], [9.872, 6.288, 18.178], [2.804, 4.691, 22.166], [8.057, 0.553, 22.454], [4.559, 9.611, 23.979], [8.056, 9.613, 23.98], [1.059, 9.617, 23.984], [4.707, 4.786, 18.487], [4.549, 8.392, 19.646], [2.52, 0.771, 18.234], [10.161, 0.94, 11.036], [5.639, 4.271, 16.318], [4.575, 8.389, 17.172], [5.6, 8.547, 13.351], [7.702, 1.12, 10.074], [3.355, 5.046, 15.156], [10.196, 2.347, 19.911], [0.558, 7.168, 13.433], [0.384, 0.165, 12.725], [8.888, 9.809, 15.22], [9.767, 6.416, 14.792], [7.268, 5.685, 14.454], [6.708, 10.094, 13.928], [5.304, 5.383, 14.705], [1.276, 7.819, 15.69], [9.863, 8.928, 18.158], [3.22, 9.871, 15.724], [9.31, 3.924, 14.108], [3.374, 3.402, 17.434], [5.653, 1.28, 13.475]]}, "structure_after_r2SCAN": {"cell_angstrom": [10.5, 10.5, 29.0], "elements": "Si Si Si O O Si O Si O O O O O Si O Si O Si O O O Si O O Si O O O O O Si Si Si O Si Si O Si O O O O Si O Si O O O O O Si Si O O O Si Si O O O Si O O Si O O O O O O O O O O Hf O Hf Hf Hf O O Hf O O O O O O Hf Hf O Hf Hf O O Hf Hf O O Hf Hf Hf O O O Hf O Hf O Hf Hf O O O O O Hf O O Hf O O O O O O O O O O Hf O O O O O Hf O O Hf O O O Hf O O O O Sr Sn O O Sn Sn Sn Sr O O O Sn O O O O O Sn", "tags": "0111111110000101010111011111001000110011111001111100000000010000100101112111222211211221122121221212212121112212111211221111212112112221212222211111111111111111111111", "positions_angstrom": [[6.223, 4.49, 6.384], [6.027, 4.86, 9.275], [8.688, 2.679, 13.463], [2.195, 0.811, 12.146], [7.012, 6.049, 9.999], [1.659, 5.452, 10.825], [0.852, 4.744, 9.582], [2.525, 4.112, 15.895], [1.341, 3.56, 19.492], [4.187, 0.811, 5.734], [7.568, 8.087, 5.835], [6.368, 3.982, 7.912], [7.666, 4.291, 5.636], [4.466, 4.076, 11.68], [9.73, 7.758, 7.317], [3.359, 0.056, 11.361], [4.166, 2.169, 7.928], [8.957, 1.96, 10.606], [9.373, 4.705, 7.571], [8.351, 2.759, 11.889], [10.071, 8.846, 12.778], [2.054, 9.216, 14.827], [4.89, 8.663, 6.189], [2.32, 8.458, 13.388], [6.607, 7.512, 10.714], [4.75, 5.714, 8.728], [4.974, 7.602, 10.478], [6.887, 9.134, 10.426], [3.679, 10.112, 8.027], [10.27, 10.38, 7.044], [7.276, 10.267, 9.305], [9.988, 9.17, 8.058], [6.169, 7.696, 6.644], [6.127, 0.39, 8.209], [4.786, 7.3, 8.906], [8.686, 5.246, 14.869], [9.416, 6.224, 5.287], [9.2, 7.764, 5.782], [2.308, 2.619, 15.274], [2.99, 4.538, 11.103], [1.194, 4.908, 16.345], [0.861, 5.701, 12.231], [2.18, 8.305, 9.461], [8.571, 9.499, 8.735], [10.389, 3.931, 8.583], [3.337, 7.782, 8.414], [9.384, 3.083, 9.548], [9.522, 1.32, 13.733], [1.817, 6.968, 10.267], [6.858, 7.481, 12.302], [9.216, 4.729, 5.94], [3.746, 9.859, 6.407], [6.428, 7.874, 8.268], [5.076, 3.48, 5.779], [2.205, 9.547, 5.867], [0.645, 10.102, 5.711], [0.906, 2.618, 6.041], [0.977, 9.071, 8.678], [0.717, 1.18, 5.239], [5.503, 3.874, 10.422], [3.995, 2.358, 6.308], [5.842, 6.102, 6.346], [2.51, 2.918, 5.916], [4.596, 0.791, 8.69], [4.264, 0.87, 10.26], [0.59, 2.769, 7.661], [10.373, 3.712, 5.365], [2.756, 9.297, 10.586], [10.183, 8.895, 5.016], [5.006, 5.239, 12.635], [4.548, 10.205, 12.506], [4.528, 2.623, 12.446], [9.797, 4.925, 21.986], [5.245, 1.642, 17.683], [8.13, 5.223, 18.301], [6.288, 6.362, 18.159], [1.048, 0.79, 22.279], [6.297, 8.699, 23.376], [2.793, 3.452, 23.378], [6.297, 10.172, 21.987], [6.614, 3.672, 18.314], [6.6, 2.596, 16.457], [6.296, 2.2, 21.793], [2.077, 8.469, 17.967], [6.74, 9.088, 17.934], [4.545, 2.156, 23.751], [1.047, 2.16, 23.751], [4.494, 1.015, 20.202], [5.999, 2.175, 19.664], [9.796, 3.454, 23.378], [2.798, 10.175, 21.993], [9.852, 7.69, 19.737], [6.294, 3.451, 23.378], [8.452, 4.608, 16.366], [1.047, 7.408, 23.752], [9.8, 8.703, 23.38], [3.485, 1.502, 16.404], [2.797, 2.203, 21.793], [8.176, 8.931, 20.02], [4.546, 0.789, 22.278], [4.544, 6.037, 22.272], [8.216, 10.347, 18.47], [6.3, 7.449, 21.789], [0.946, 8.958, 20.176], [8.042, 2.156, 23.75], [1.17, 6.663, 17.188], [4.485, 6.153, 20.119], [1.01, 10.163, 18.65], [8.048, 7.406, 23.745], [1.046, 6.042, 22.276], [6.415, 7.849, 19.637], [1.043, 4.603, 23.805], [5.115, 1.685, 15.219], [1.068, 6.428, 20.031], [7.219, 2.533, 14.211], [4.545, 4.597, 23.799], [2.84, 2.312, 19.66], [3.148, 6.266, 17.895], [9.803, 2.205, 21.795], [2.797, 8.701, 23.378], [0.871, 10.314, 14.657], [4.45, 3.572, 19.744], [5.056, 7.55, 14.726], [7.743, 1.128, 19.981], [8.045, 4.598, 23.801], [8.083, 6.385, 20.073], [9.799, 10.175, 21.992], [7.81, 1.03, 16.763], [9.978, 1.105, 18.405], [6.296, 4.922, 21.986], [2.871, 7.497, 19.717], [1.178, 1.051, 20.236], [4.548, 7.404, 23.745], [2.795, 7.452, 21.791], [9.807, 7.454, 21.792], [8.858, 3.872, 19.458], [8.045, 6.037, 22.274], [9.808, 6.494, 17.995], [2.794, 4.925, 21.99], [8.046, 0.787, 22.278], [4.549, 9.846, 23.803], [8.045, 9.847, 23.804], [1.049, 9.851, 23.808], [4.711, 4.974, 18.309], [4.546, 8.623, 19.474], [2.532, 0.942, 18.071], [10.141, 0.936, 10.985], [5.585, 4.461, 16.218], [4.592, 8.519, 17.021], [5.657, 8.67, 13.261], [7.673, 1.117, 10.08], [3.328, 5.153, 14.949], [10.189, 2.548, 19.748], [0.6, 7.245, 13.439], [0.379, 0.21, 12.679], [8.928, 9.903, 15.224], [9.727, 6.52, 14.727], [7.261, 5.718, 14.311], [6.76, 10.204, 13.848], [5.289, 5.498, 14.56], [1.333, 7.874, 15.532], [9.837, 9.152, 17.94], [3.266, 9.998, 15.58], [9.359, 4.026, 13.996], [3.347, 3.573, 17.276], [5.708, 1.388, 13.389]]}, "run_times": ["melt and quench of 2 cells with the learned potential PET-MAD, 64 runs (166 atoms): 2,169 to 5,450 s each on 4 vCPUs (AMD EPYC, Intel Xeon).", "r²SCAN relaxation, 127 runs (166 atoms): 110 to 1,096 s each on 16 vCPUs (AMD EPYC, Intel Xeon).", "HSE06 single point, 4 runs (166 atoms): 696 to 1,161 s each on 16 vCPUs (Intel Xeon)."]}